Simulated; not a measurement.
{"formula": "La5SbTe4", "space_group": "I4/mmm", "property": "optical response and colour of a metal", "method": {"name": "r²SCAN+rVV10", "program": "dft", "known_error": "In our tests on 21 metals, its reflectance near 633 nm missed the measured one by 4 percentage points in the median, but by 19 to 28 in copper, TiN and AuAl₂, and in an earlier test by 38 in VN."}, "notes": ["The spectrum is that of independent particles, without local fields or spin–orbit coupling. The free electrons' damping isn't calculated, but taken as 0.1 eV. The transitions between bands are smeared by 0.1 eV, and their lifetimes, which would smooth peaks and dips, are left out.", "A reflectance is a flat surface's at normal incidence, and the colour is that of its mirror reflection in daylight. They and ε are means over polarisations. The film is free-standing and has that mean ε, and the sunlight is AM1.5G. The sphere is far smaller than the wavelength, and a value for a range is a mean over photon energy. The dip is the lowest clear local minimum from 390 to 750 nm, and its place is only rough.", "r²SCAN+rVV10 misplaces the f levels of La, so the transitions from or to them are unreliable.", "The lowest plasmon is taken as the first energy at which ε₁ rises through zero with an ε₂ under 2, or under 5 if that zero is sharp. The strongest peak of energy loss can lie far higher. Over 8 eV ε₁ often grazes zero, so the plasmon can be many eV wide, and another zero could have counted. Its energy hasn't been tested against measurement."], "values": {"unscreened_plasma_energy_of_free_electrons_eV": 4.33, "least_unscreened_plasma_energy_over_polarisations_eV": 4.01, "polarisation_of_plasmon_and_onset": "across c", "lowest_plasmon_eV": 10.63, "interband_onset_eV": null, "reflectance_percent": {"450 nm": 22, "550 nm": 21, "633 nm": 22, "650 nm": 22}, "permittivity_at_633_nm": {"ε1": 2.9, "ε2": 4.6}, "dip_in_reflectance": {"wavelength_nm": 700, "reflectance_percent": 19}, "interband_ε2": {"0.5 eV": 8.8, "0.75 eV": 2.6, "1 eV": 1.8, "1.25 eV": 2.1, "1.5 eV": 2.9, "2 eV": 4.4, "3 eV": 4.3, "5 eV": 9.6}, "colour_CIELAB": {"L*": 53, "a*": 2, "b*": -1, "C*": 2}, "sunlight_absorbed_by_an_opaque_piece_percent": 58, "daylight_through_a_10_nm_film_percent": 64, "width_of_hyperbolic_range_eV": 0.0, "absorption_of_a_small_sphere_in_water_um2_per_um3": {"400 to 700 nm": 15, "700 to 1350 nm": 22}, "mean_interband_ε2_from_800_to_2500_nm": 2.9}, "structure": {"cell": {"a": 4.575, "c": 32.423}, "sites": [["La", "2a", 0, 0, 0], ["La", "4e", 0, 0, 0.2011], ["La", "4e", 0, 0, 0.4014], ["Sb", "2b", 0, 0, 0.5], ["Te", "4e", 0, 0, 0.1006], ["Te", "4e", 0, 0, 0.3008]], "relaxed_in": "r²SCAN+rVV10", "starting_structure": "a calculated one from the Alexandria database"}, "ground_state": {"method": "r²SCAN+rVV10", "program": "dft", "energy_above_hull_meV_per_atom": 6, "magnetic_order": "none"}, "notes_on_the_results": {"notes": ["The free electrons' plasma energy is 4.33 eV (4.5 across c and 4.0 along c). The plasmon is given for light polarised across c, where the crystal conducts best. That polarisation's ε₁ first rises through zero at 1.56 eV, but with an ε₂ of 3.5 that is too damped to count as a plasmon. With such a loss a zero counts only if its width is under a fifth of its energy, and this one's width is 0.58 eV. The lowest zero that is sharp, or has little loss, is the plasmon at 10.63 eV.", "Up to 8 eV, the mean ε₂ of the transitions between bands has a local peak of 9.5 at 5.0 eV. For light polarised across c, the ε₂ of the transitions between bands is already over 1 at 0.3 eV, the lowest energy that is looked at, so no onset is given. A clear window, in which it stays under 1 just above the plasmon, is looked for only where the plasmon lies under 5 eV.", "At 633 nm, depending on the polarisation, it reflects 23% across c and 21% along c, a contrast of 3 points by the unrounded values.", "Between 0.5 and 5 eV, a small sphere of it in water absorbs with its most prominent peak at 1.30 eV, where its cross-section for each volume is 42 μm² per μm³ and ε is −3.9 + 3.1i for the polarisation that absorbs most. The sphere's plasmon needs ε₁ near −3.5 and a small ε₂.", "From 5.43 eV to 5.60 eV, ε₁ is negative for one polarisation and positive for another. But to count as hyperbolic it has to be larger in size than ε₂ in both, and no such range is 0.05 eV wide. Within that stretch it comes nearest at 5.52 eV, where ε is 0.44 + 8.0i across c and −0.28 + 7.5i along c."]}, "run_times": {"this_property": ["r²SCAN+rVV10 single point with independent-particle optics (10 atoms, 200 k-points, 151 empty bands, k·p interpolation between the k-points): 59 min on 4 vCPUs (AMD EPYC)."]}}